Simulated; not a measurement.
{"formula": "HgTe", "space_group": "P3_221", "property": "vacancy", "of": {"defect": "Hg vacancy", "charge": 0}, "method": {"name": "r²SCAN+rVV10 supercell, relaxed in a fixed cell", "program": "dft", "known_error": "In 25 pure metals the vacancy's energy was 0.3 eV from the measured one on average and up to 1.1 eV off, and five vacancies other than O's in compounds with a gap were 0.2 to 1.1 eV too low; no alloy or metallic compound was checked, and of magnetic compounds only two oxides, whose O vacancies were 0.3 and 0.9 eV too high."}, "notes": ["Only the neutral defect was calculated, though in a crystal with a gap a charged one may cost less.", "The values leave out spin–orbit coupling.", "The remaining notes are on the crystal's structure and ground state.", "Without spin–orbit coupling, a narrow gap in r²SCAN+rVV10 of a compound of Sb, Te, Hg or Tl can be too wide as well as too narrow."], "values": {"formation_energy_with_its_atom_put_in_its_element_eV": null, "element_as": null, "change_of_net_moment_muB": null}, "structure": {"cell": {"a": 4.558, "c": 10.284}, "sites": [["Hg", "3a", 0.3374, 0, "2/3"], ["Te", "3b", 0.4695, 0, "1/6"]], "relaxed_in": "r²SCAN+rVV10", "starting_structure": "a calculated one from the Materials Project"}, "ground_state": {"method": "r²SCAN+rVV10", "program": "dft", "energy_above_hull_meV_per_atom": 9, "magnetic_order": "none"}, "notes_on_the_results": {"notes": ["Its energy isn't settled. Of the 53 atoms over 5.0 Å away, it moves 1 by more than the 0.5 Å that is allowed. The largest such move is Hg's 0.80 Å, so the supercell may be too small for it, or the crystal unstable. In a supercell of 72 atoms that repeats every 10.3 Å, the calculation gave 1.34 eV for the vacancy, against solid Hg (space group R-3m). That is after 0.24 eV was taken off, by an estimate, for electrons or holes that crowd the bands. A lone vacancy's energy in this crystal may be very different, so nothing here counts as a value. A learned potential (PET-OMat) gave DFT its first guess. Three further starting structures for DFT had a new bond between two of the vacancy's anions. Those gave no clearly lower form.", "The remaining notes are on the crystal's structure and ground state.", "The crystal lies 9 meV per atom above another structure of this formula, a measured one (COD 1537778) in space group F-43m."]}, "run_times": {"this_property": ["The learned potential PET-OMat, relaxations of a supercell with a vacancy (71 atoms, 1 defect position): 49 s on 16 vCPUs (Intel Xeon).", "r²SCAN+rVV10 relaxation in a fixed cell, 6 runs (12 k-points): from 3.1 min (71 atoms, 6 steps) to 7.5 min (71 atoms, 10 steps) on 16 vCPUs (AMD EPYC), summing to 29 min.", "r²SCAN+rVV10 single point, 14 runs (71 atoms): from 1.7 min (12 k-points) to 4.0 min (12 k-points, spin-polarised) on 16 vCPUs (AMD EPYC), summing to 44 min.", "r²SCAN+rVV10 single point, 2 runs (6 atoms): 11 s (144 k-points) and 15 s (288 k-points) on 4 vCPUs (AMD EPYC).", "Together these used 20 vCPU-hours.", "Its runs, timed or not, include those on the perfect crystal, but not any shared ones behind its element's energy."]}}